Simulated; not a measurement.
{"formula": "Bi2GaAlO6", "space_group": "P2_1/c", "property": "refractive index and optical absorption", "method": {"name": "r²SCAN with spin–orbit coupling, by independent particles, with the shift that would give HSE06's gap without the coupling, and without excitons, local fields or phonons", "program": "dft", "known_error": "In our tests it missed 15 measured gaps of compounds of Tl, Pb or Bi by 0.4 eV on average, mostly too low, and eight refractive indices were 4% too high."}, "notes": ["Each transition is smeared by 0.1 eV, which limits how well an onset is placed.", "The remaining notes are on the crystal's structure and ground state.", "With spin–orbit coupling a gap in r²SCAN is usually too narrow, so it needn't be nearer the real one than the gap without."], "values": {"refractive_index_at_long_wavelengths": 2.5, "electronic_permittivity": 6.23, "refractive_index_at_589_nm": 2.64, "refractive_index_at_589_nm_by_polarisation": {"along b": 2.6, "at 16° from a": 2.66, "at 51° from c": 2.66}, "birefringence_at_long_wavelengths": 0.045, "birefringence_at_589_nm": 0.059, "abbe_number": 13, "onset_of_direct_absorption_at_1_per_μm_eV": 3.37, "onset_above_band_gap_eV": 0.27, "onset_of_direct_absorption_at_10_per_μm_eV": 3.54, "direct_absorption_at_589_nm_per_μm": 0, "efficiency_of_an_ideal_solar_cell_0.5_μm_thick_by_direct_absorption_percent": 1.7}, "structure": {"cell": {"a": 5.373, "b": 5.473, "c": 9.345, "beta": 125.06}, "sites": [["Bi", "4e", 0.2438, 0.0435, 0.7502], ["Ga", "2a", 0, 0, 0], ["Al", "2d", 0.5, 0, 0.5], ["O", "4e", 0.1768, 0.2065, 0.4625], ["O", "4e", 0.2575, 0.7152, 0.4619], ["O", "4e", 0.3297, 0.0191, 0.2547]], "relaxed_in": "r²SCAN", "starting_structure": "a calculated one from the Alexandria database"}, "ground_state": {"method": "r²SCAN", "program": "dft", "energy_above_hull_meV_per_atom": 80, "magnetic_order": "none"}, "notes_on_the_results": {"notes": ["Every transition is moved up by 0.59 eV, which without the coupling would make the least direct gap 4.00 eV, as in HSE06. The coupling narrows r²SCAN's least direct gap by 0.63 eV, to 2.78 eV, which the shift makes 3.37 eV. It narrows r²SCAN's band gap by 0.62 eV, and the same change turns the 3.72 eV in HSE06 into 3.11 eV.", "The polarisations' onsets lie close together: their spread, from where one reaches 1 per μm to where all do, is 0.06 eV.", "Up to 10 eV, the mean ε₂, smoothed by 0.1 eV, has peaks of 6.3 at 4.0 eV, 8.0 at 5.3 eV and 6.7 at 7.9 eV.", "Sunlight (AM1.5G) offers 1.3 mA/cm² above the band gap of 3.11 eV, of which a film 500 nm thick on a mirror, with no reflection at its front, absorbs 0.7 by direct transitions. With only the radiative loss of a perfect absorber with that gap, a film's efficiency would be 1.7%.", "Without the coupling, by the same functional and shift, absorption would reach 1 per μm at 4.00 eV, which is 0.28 eV above its band gap of 3.72 eV; the spread between polarisations would be 0.15 eV; the index at 589 nm would be 2.50; the Abbe number would be 19.6; a film's efficiency would be 0.0%.", "The remaining notes are on the crystal's structure and ground state.", "Without spin–orbit coupling, a wide gap in r²SCAN of an oxide of Bi is typically within about 10% of the measured edge of absorption."]}, "run_times": {"this_property": ["r²SCAN single point (20 atoms, 36 k-points): 7 s on 4 vCPUs (AMD EPYC).", "HSE06 single point with band energies (20 atoms, 24 k-points, bands at 6 k-points): 21 s on 16 vCPUs (AMD EPYC).", "r²SCAN+SOC single point with band energies (20 atoms, 36 k-points, with a search for the band edges over many further k-points): 13 s on 16 vCPUs (AMD EPYC).", "r²SCAN+SOC single point with independent-particle optics (20 atoms, 60 k-points, 1,620-point k-mesh for the optics, 270 bands): 12 min on 16 vCPUs (AMD EPYC).", "r²SCAN single point with independent-particle optics (20 atoms, 60 k-points, 1,620-point k-mesh for the optics, 135 bands): 84 s on 16 vCPUs (AMD EPYC).", "r²SCAN single point with independent-particle optics (20 atoms, 72 k-points, 36-point k-mesh for the optics, 135 bands, k·p interpolation between the k-points): 39 s on 4 vCPUs (AMD EPYC).", "Together these used 3.8 vCPU-hours."]}}